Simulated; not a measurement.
{"formula": "DyFe5P3", "space_group": "Pnma", "property": "relaxed structure and formation energy", "method": {"name": "r²SCAN", "program": "our DFT code", "known_error": "On magnetic metals in our tests, it missed measured formation enthalpies by 0.08 eV per atom and volumes by 2% on average. Its competing phases and elements may have used any of our builds. Put on one zero, their energies agreed within 0.13 meV per atom in nine of ten, but about one magnetic run in fifty ended in another state."}, "notes": ["A learned potential took the relaxation's first steps, and DFT finished it. No distortion of lower symmetry was looked for, except any that an order of spins or orbitals brings, so the crystal may be unstable against one.", "The hull is built from a list of measured and predicted phases of these elements, in the same method. Most of those were relaxed by a learned potential and then loosely by DFT, which in a few left the potential's cell as it was.", "The states at the Fermi level are averaged over about 0.1 eV.", "A label such as Fe1 counts that element's sites, in the structure's order.", "Our list of phases has no other structure of this formula, so none was compared.", "Dy is calculated as trivalent, with its 4f electrons held in the core, so their moment and levels are left out. Its PAW file is pslibrary's, regenerated with an added f projector that was set by agreement with VASP.", "Holding 4f in the core leaves false steps in formation energy from one lanthanide to the next. The energy above the hull mostly cancels these steps. r²SCAN puts the magnetic metals Cr, Fe and Co too low in energy beside many of their compounds, so one that has been made can seem unstable, most of all where that element is among its competing phases. In our tests, the formation energies of CoSb, Co₂P, Zr₂Co, HfCo₂, FeGe, FeSi and Cr₃Si lay about 0.1 to 0.2 eV per atom above measured ones, but those of Pt's alloys with Cr or Fe (CrPt₃, FePt, FePt₃ and Fe₃Pt) lay about as far below. A frozen 4f shell overstates the lanthanides' contraction.", "r²SCAN can give a metal moments that are too large, or that the real one lacks, and can choose the wrong order."], "values": {"formation_energy_eV_per_atom": -0.63, "energy_above_hull_meV_per_atom": 13, "band_gap_eV": 0.0, "states_at_fermi_level_per_eV_per_atom": 0.46, "unenhanced_sommerfeld_coefficient_mJ_per_K2_per_mol_of_atoms": 1.09, "density_g_per_cm3": 7.44, "volume_Å3_per_atom": 13.26, "magnetic_order_without_4f_moments": "antiferromagnetic", "kind_of_order_is_decided_in_this_method": true, "net_moment_without_4f_moments_μB_per_formula_unit": 0.0, "dimensions_of_bonding": 3, "is_polar": false, "nearest_neighbours_Å": {"Fe–P": 2.27, "Dy–P": 2.82}, "neighbours": {"Dy": "6 P at 2.82 Å, 12 Fe at 3.09 to 3.59 Å and 2 Dy at 3.62 Å [DyP₆ trigonal prism]", "Fe1, Fe2 and Fe5": "4 P at 2.32 to 2.42 Å, 5 Fe at 2.54 to 2.84 Å and 3 Dy at 3.09 to 3.21 Å [FeP₄ tetrahedron, angles 100 to 115°]", "Fe3": "4 P (1 at 2.27, 1 at 2.29 and 2 at 2.34 Å), 7 Fe (4 at 2.54, 1 at 2.80 and 2 at 2.89 Å) and 1 Dy at 3.09 Å [FeP₄ tetrahedron, angles 94 to 118°]", "Fe4": "5 P (1 at 2.38, 2 at 2.55 and 2 at 2.56 Å) and 8 Fe at 2.75 to 2.89 Å", "P1 and P2": "7 Fe at 2.27 to 2.56 Å and 2 Dy at 2.82 Å", "P3": "7 Fe (1 at 2.35, 4 at 2.37 and 2 at 2.38 Å) and 2 Dy at 2.82 Å"}, "lowest_mixture_of_other_formulas": [{"formula": "Fe3P", "space_group": "I-4", "share_of_atoms": 0.667, "formation_energy_eV_per_atom": -0.264, "structure_is_from": "the Materials Project"}, {"formula": "DyP", "space_group": "Fm-3m", "share_of_atoms": 0.222, "formation_energy_eV_per_atom": -1.877, "structure_is_from": "the Materials Project"}, {"formula": "FeP", "space_group": "Pnma", "share_of_atoms": 0.111, "formation_energy_eV_per_atom": -0.45, "structure_is_from": "the Materials Project"}], "energy_above_that_mixture_meV_per_atom": 13}, "structure": {"cell": {"a": 12.278, "b": 3.622, "c": 10.733}, "sites": [["Dy", "4c", 0.2078, 0.25, 0.0872], ["Fe", "4c", 0.183, 0.25, 0.7895], ["Fe", "4c", 0.19, 0.25, 0.3803], ["Fe", "4c", 0.4351, 0.25, 0.9635], ["Fe", "4c", 0.4764, 0.25, 0.2201], ["Fe", "4c", 0.4964, 0.25, 0.5894], ["P", "4c", 0.1159, 0.25, 0.5879], ["P", "4c", 0.3785, 0.25, 0.7626], ["P", "4c", 0.3797, 0.25, 0.4118]], "relaxed_in": "r²SCAN", "before_relaxation": {"source": "a calculated one from the Materials Project", "space_group": "Pnma", "cell": {"a": 11.928, "b": 3.662, "c": 10.397}, "sites": [["Dy", "4c", 0.2035, 0.25, 0.081], ["Fe", "4c", 0.1791, 0.25, 0.7826], ["Fe", "4c", 0.2052, 0.25, 0.3718], ["Fe", "4c", 0.4313, 0.25, 0.9619], ["Fe", "4c", 0.4881, 0.25, 0.2087], ["Fe", "4c", 0.4917, 0.25, 0.5943], ["P", "4c", 0.1127, 0.25, 0.5721], ["P", "4c", 0.3759, 0.25, 0.764], ["P", "4c", 0.3997, 0.25, 0.4044]]}}, "notes_on_the_results": {"notes": ["Through its 6 P, Dy shares faces with 2 Dy, edges with 12 Fe, and corners with 18 Fe. Through their 4 P, Fe1, Fe2 and Fe5 each share edges with 3 Dy and 5 Fe, and corners with 2 Dy and 14 Fe (Fe–P–Fe 98 to 142°). Through its 4 P, Fe3 shares edges with 1 Dy and 7 Fe, and corners with 6 Dy and 10 Fe (Fe–P–Fe 98 to 138°). Through its 5 P, Fe4 shares edges with 2 Dy and 10 Fe, and corners with 6 Dy and 10 Fe (Fe–P–Fe 112 to 139°).", "The formation energy is relative to hcp Dy (taken without spin, though weak 5d moments would lower that metal by about 20 meV per atom in r²SCAN with 4f frozen), ferromagnetic bcc Fe and black P (measured enthalpies usually start from red P or else from white P, which lies higher).", "The relaxed crystal is itself among the listed phases, one from the Materials Project, and the Materials Project or the COD lists a sample in its space group."]}, "run_times": {"relaxation_and_ground_state": ["The learned potential PET-OMat, first guess at the structure, which DFT may not use (36 atoms): 13 s on 4 vCPUs (Intel Xeon).", "Our DFT code, r²SCAN single point (36 atoms, 24 k-points, spin-polarised): 60 s on 4 vCPUs (AMD EPYC).", "Our DFT code, r²SCAN single point, 111 runs: from 12 s (36 atoms, 24 k-points, spin-polarised) to 4.5 min (36 atoms, 108 k-points, spin-polarised, light settings) on 16 vCPUs, summing to 2.2 h.", "Our DFT code, r²SCAN relaxation, 11 runs (36 atoms): from 20 s (90 k-points, 6 steps) to 3.2 min (90 k-points, spin-polarised, 10 steps) on 16 vCPUs, summing to 22 min.", "Our DFT code, r²SCAN single point (36 atoms, 108 k-points, spin-polarised, light settings): 2.8 min on 16 vCPUs (AMD EPYC).", "Our DFT code, r²SCAN single point (36 atoms, 108 k-points, spin-polarised, light settings): 6.9 min on 32 vCPUs (AMD EPYC).", "Our DFT code, r²SCAN single point, with its SCF unconverged (36 atoms, 108 k-points, spin-polarised, light settings): 9.8 min on 16 vCPUs (AMD EPYC).", "Our DFT code, r²SCAN single point with band energies (36 atoms, 180 k-points, bands at 164 k-points, spin-polarised): 2.5 min on 16 vCPUs (AMD EPYC).", "Together these used 49 vCPU-hours."]}}